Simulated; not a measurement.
{"material": "amorphous Be₀.₉La₀.₁O₁.₀₅ on GaN", "family": "amorphous insulators on GaN and silicon carbide", "design": {"channel": "GaN", "host": "Be", "guest": "La", "share": 0.1, "nitrogen": 0}, "what": "one periodic stack of amorphous Be₀.₉La₀.₁O₁.₀₅ and GaN(0001), with two interfaces", "formula": "Be68Ga120La8H18N120O89", "method": "Quenched from the melt with the learned potential PET-MAD, and partly relaxed in r²SCAN with the channel's inner planes held. The barriers use this stack's line-up, HSE06 edges for the channel, and dielectric-dependent PBE0 edges for the vibrating glass. The channel is two mirrored halves, whose backs are capped with hydrogen and face each other across a gap.", "check_against_measurements": {"summary": "Barriers for holes were compared with 18 photoemission values from three groups, mostly of simple oxides on GaN. A change of insulator within one group's values was 0.63 eV off, against 1.03 eV for predicting no change, but among the metal oxides alone it was hardly better than predicting no change. Barriers for electrons failed the same check (1.6 eV off, no better than no change), and oxynitrides, the interface's own dipole and the other properties are unchecked.", "properties": {"barrier for holes": {"bar": "missed, with an error in a change of 0.63 eV, where 0.5 was allowed and predicting no change gives 1.03", "least_change_taken_as_resolved": "0.65 eV"}}, "failed": {"barrier for electrons": "an error in a change of 1.63 eV, against a bar of 0.50 and 1.60 for predicting no change"}}, "known_limit": "Against 12 measured cases on GaN and SiC, ten of this method's conduction edges were within about 0.8 eV, as often high as low. MgO's was about 3 eV too low, and that of an oxide of Al and Ti 1.5 eV too high. So a change in the barrier for electrons between insulators was no better than predicting none.", "caveats": ["By our own rule, a cell is partly crystallised if its cations' strongest Bragg peak is over half a perfect crystal's. Glassy ones have 0.15 to 0.4 of it, and some lie between.", "The hybrid's gaps of these glasses can miss those of real films by about 2 eV either way. Silica's is 9.9 eV against a measured 8.9 (Afanas'ev and Stesmans, 2000), and MgO's barriers on GaN are 2.3 eV for holes and 0.1 for electrons, against a measured 1.2 and 2.8 (Supardan and colleagues, 2019)."], "quench_ps": 14.1, "partly_crystallised": false, "strongest_bragg_peak_of_the_cations": 0.105, "barriers_ev": {"electrons": 2.35, "holes": 2.005}, "r2scan_gap_at_one_k_point_ev": 2.43, "largest_force_left_ev_angstrom": 0.096, "structure_from_learned_potential": {"lattice_angstrom": [[9.567, 5.524, 0.0], [-9.567, 5.524, 0.0], [0.0, 0.0, 45.24]], "sites_fractional": [["Ga", 0.9901, 0.4938, 0.6198], ["Ga", 0.1674, 0.8336, 0.6185], ["Ga", 0.9992, 0.9956, 0.6175], ["Ga", 0.1522, 0.3288, 0.6207], ["Ga", 0.3247, 0.6579, 0.6246], ["Ga", 0.3372, 0.1854, 0.6191], ["Ga", 0.4998, 0.5024, 0.6225], ["Ga", 0.6696, 0.8333, 0.6209], ["Ga", 0.4945, 0.9974, 0.6191], ["Ga", 0.6646, 0.3298, 0.6206], ["Ga", 0.8329, 0.6656, 0.6192], ["Ga", 0.8263, 0.1624, 0.6184], ["N", 0.164, 0.6624, 0.6075], ["N", 0.3316, 0.0081, 0.6066], ["N", 0.1636, 0.1674, 0.606], ["N", 0.3278, 0.495, 0.6084], ["N", 0.4945, 0.8256, 0.6082], ["N", 0.5061, 0.3422, 0.605], ["N", 0.6655, 0.6661, 0.6062], ["N", 0.8329, 0.9989, 0.6052], ["N", 0.6603, 0.1631, 0.6051], ["N", 0.8269, 0.4969, 0.6055], ["N", 0.0007, 0.8307, 0.6041], ["N", 0.9914, 0.33, 0.604], ["Ga", 0.1667, 0.6652, 0.5634], ["Ga", 0.3334, 0.0018, 0.5629], ["Ga", 0.1666, 0.1673, 0.5627], ["Ga", 0.333, 0.4995, 0.5642], ["Ga", 0.499, 0.8312, 0.5639], ["Ga", 0.5018, 0.3355, 0.5626], ["Ga", 0.6663, 0.6661, 0.5632], ["Ga", 0.8329, 0.9998, 0.5624], ["Ga", 0.6661, 0.1669, 0.5624], ["Ga", 0.8322, 0.4992, 0.5628], ["Ga", 0.9999, 0.8326, 0.5619], ["Ga", 0.9992, 0.3329, 0.5621], ["N", 0.0, 0.5, 0.5486], ["N", 0.1667, 0.8333, 0.5486], ["N", 0.0, 0.0, 0.5486], ["N", 0.1667, 0.3333, 0.5486], ["N", 0.3333, 0.6667, 0.5486], ["N", 0.3333, 0.1667, 0.5486], ["N", 0.5, 0.5, 0.5486], ["N", 0.6667, 0.8333, 0.5486], ["N", 0.5, 0.0, 0.5486], ["N", 0.6667, 0.3333, 0.5486], ["N", 0.8333, 0.6667, 0.5486], ["N", 0.8333, 0.1667, 0.5486], ["Ga", 0.0, 0.5, 0.5054], ["Ga", 0.1667, 0.8333, 0.5054], ["Ga", 0.0, 0.0, 0.5054], ["Ga", 0.1667, 0.3333, 0.5054], ["Ga", 0.3333, 0.6667, 0.5054], ["Ga", 0.3333, 0.1667, 0.5054], ["Ga", 0.5, 0.5, 0.5054], ["Ga", 0.6667, 0.8333, 0.5054], ["Ga", 0.5, 0.0, 0.5054], ["Ga", 0.6667, 0.3333, 0.5054], ["Ga", 0.8333, 0.6667, 0.5054], ["Ga", 0.8333, 0.1667, 0.5054], ["N", 0.1667, 0.6667, 0.4912], ["N", 0.3333, 1.0, 0.4912], ["N", 0.1667, 0.1667, 0.4912], ["N", 0.3333, 0.5, 0.4912], ["N", 0.5, 0.8333, 0.4912], ["N", 0.5, 0.3333, 0.4912], ["N", 0.6667, 0.6667, 0.4912], ["N", 0.8333, 1.0, 0.4912], ["N", 0.6667, 0.1667, 0.4912], ["N", 0.8333, 0.5, 0.4912], ["N", 0.0, 0.8333, 0.4912], ["N", 1.0, 0.3333, 0.4912], ["Ga", 0.1667, 0.6667, 0.448], ["Ga", 0.3333, 1.0, 0.448], ["Ga", 0.1667, 0.1667, 0.448], ["Ga", 0.3333, 0.5, 0.448], ["Ga", 0.5, 0.8333, 0.448], ["Ga", 0.5, 0.3333, 0.448], ["Ga", 0.6667, 0.6667, 0.448], ["Ga", 0.8333, 1.0, 0.448], ["Ga", 0.6667, 0.1667, 0.448], ["Ga", 0.8333, 0.5, 0.448], ["Ga", 0.0, 0.8333, 0.448], ["Ga", 1.0, 0.3333, 0.448], ["N", 0.0, 0.5, 0.4338], ["N", 0.1667, 0.8333, 0.4338], ["N", 0.0, 0.0, 0.4338], ["N", 0.1667, 0.3333, 0.4338], ["N", 0.3333, 0.6667, 0.4338], ["N", 0.3333, 0.1667, 0.4338], ["N", 0.5, 0.5, 0.4338], ["N", 0.6667, 0.8333, 0.4338], ["N", 0.5, 0.0, 0.4338], ["N", 0.6667, 0.3333, 0.4338], ["N", 0.8333, 0.6667, 0.4338], ["N", 0.8333, 0.1667, 0.4338], ["Ga", 0.0, 0.5, 0.3906], ["Ga", 0.1667, 0.8333, 0.3906], ["Ga", 0.0, 0.0, 0.3906], ["Ga", 0.1667, 0.3333, 0.3906], ["Ga", 0.3333, 0.6667, 0.3906], ["Ga", 0.3333, 0.1667, 0.3906], ["Ga", 0.5, 0.5, 0.3906], ["Ga", 0.6667, 0.8333, 0.3906], ["Ga", 0.5, 0.0, 0.3906], ["Ga", 0.6667, 0.3333, 0.3906], ["Ga", 0.8333, 0.6667, 0.3906], ["Ga", 0.8333, 0.1667, 0.3906], ["N", 0.1667, 0.6667, 0.3764], ["N", 0.3333, 1.0, 0.3764], ["N", 0.1667, 0.1667, 0.3764], ["N", 0.3333, 0.5, 0.3764], ["N", 0.5, 0.8333, 0.3764], ["N", 0.5, 0.3333, 0.3764], ["N", 0.6667, 0.6667, 0.3764], ["N", 0.8333, 1.0, 0.3764], ["N", 0.6667, 0.1667, 0.3764], ["N", 0.8333, 0.5, 0.3764], ["N", 0.0, 0.8333, 0.3764], ["N", 1.0, 0.3333, 0.3764], ["H", 0.3333, 1.0, 0.3539], ["H", 0.1667, 0.1667, 0.3539], ["H", 0.3333, 0.5, 0.3539], ["H", 0.5, 0.8333, 0.3539], ["H", 0.6667, 0.6667, 0.3539], ["H", 0.6667, 0.1667, 0.3539], ["H", 0.8333, 0.5, 0.3539], ["H", 0.0, 0.8333, 0.3539], ["H", 1.0, 0.3333, 0.3539], ["Ga", 0.0077, 0.4982, 0.9995], ["Ga", 0.159, 0.8273, 0.0014], ["Ga", 0.0014, 0.9999, 0.9997], ["Ga", 0.175, 0.3266, 0.9982], ["Ga", 0.3312, 0.6632, 0.0025], ["Ga", 0.3323, 0.1546, 0.9986], ["Ga", 0.5003, 0.4969, 0.0025], ["Ga", 0.6651, 0.8283, 0.0001], ["Ga", 0.4971, 0.9894, 0.0009], ["Ga", 0.6713, 0.3354, 1.0], ["Ga", 0.8327, 0.6685, 0.0028], ["Ga", 0.831, 0.1631, 0.9969], ["N", 0.1656, 0.6654, 0.0155], ["N", 0.3319, 0.9921, 0.0144], ["N", 0.1699, 0.1617, 0.0142], ["N", 0.3309, 0.4947, 0.0146], ["N", 0.5009, 0.8278, 0.0157], ["N", 0.4976, 0.3252, 0.0133], ["N", 0.6644, 0.6635, 0.0161], ["N", 0.8323, 0.9979, 0.0126], ["N", 0.6653, 0.163, 0.0132], ["N", 0.8398, 0.5014, 0.0139], ["N", 0.9977, 0.8346, 0.016], ["N", 0.0037, 0.3265, 0.0118], ["Ga", 0.1661, 0.6666, 0.058], ["Ga", 0.3333, 0.9993, 0.0574], ["Ga", 0.1673, 0.1661, 0.0571], ["Ga", 0.3324, 0.4987, 0.0577], ["Ga", 0.5005, 0.8329, 0.058], ["Ga", 0.4994, 0.3313, 0.057], ["Ga", 0.6665, 0.6669, 0.0583], ["Ga", 0.8333, 0.0, 0.0565], ["Ga", 0.667, 0.1661, 0.0567], ["Ga", 0.8347, 0.5002, 0.0573], ["Ga", 0.0, 0.8342, 0.0582], ["Ga", 0.0006, 0.3319, 0.0561], ["N", 0.0, 0.5, 0.0716], ["N", 0.1667, 0.8333, 0.0716], ["N", 0.0, 0.0, 0.0716], ["N", 0.1667, 0.3333, 0.0716], ["N", 0.3333, 0.6667, 0.0716], ["N", 0.3333, 0.1667, 0.0716], ["N", 0.5, 0.5, 0.0716], ["N", 0.6667, 0.8333, 0.0716], ["N", 0.5, 0.0, 0.0716], ["N", 0.6667, 0.3333, 0.0716], ["N", 0.8333, 0.6667, 0.0716], ["N", 0.8333, 0.1667, 0.0716], ["Ga", 0.0, 0.5, 0.1148], ["Ga", 0.1667, 0.8333, 0.1148], ["Ga", 0.0, 0.0, 0.1148], ["Ga", 0.1667, 0.3333, 0.1148], ["Ga", 0.3333, 0.6667, 0.1148], ["Ga", 0.3333, 0.1667, 0.1148], ["Ga", 0.5, 0.5, 0.1148], ["Ga", 0.6667, 0.8333, 0.1148], ["Ga", 0.5, 0.0, 0.1148], ["Ga", 0.6667, 0.3333, 0.1148], ["Ga", 0.8333, 0.6667, 0.1148], ["Ga", 0.8333, 0.1667, 0.1148], ["N", 0.1667, 0.6667, 0.129], ["N", 0.3333, 1.0, 0.129], ["N", 0.1667, 0.1667, 0.129], ["N", 0.3333, 0.5, 0.129], ["N", 0.5, 0.8333, 0.129], ["N", 0.5, 0.3333, 0.129], ["N", 0.6667, 0.6667, 0.129], ["N", 0.8333, 1.0, 0.129], ["N", 0.6667, 0.1667, 0.129], ["N", 0.8333, 0.5, 0.129], ["N", 0.0, 0.8333, 0.129], ["N", 1.0, 0.3333, 0.129], ["Ga", 0.1667, 0.6667, 0.1722], ["Ga", 0.3333, 1.0, 0.1722], ["Ga", 0.1667, 0.1667, 0.1722], ["Ga", 0.3333, 0.5, 0.1722], ["Ga", 0.5, 0.8333, 0.1722], ["Ga", 0.5, 0.3333, 0.1722], ["Ga", 0.6667, 0.6667, 0.1722], ["Ga", 0.8333, 1.0, 0.1722], ["Ga", 0.6667, 0.1667, 0.1722], ["Ga", 0.8333, 0.5, 0.1722], ["Ga", 0.0, 0.8333, 0.1722], ["Ga", 1.0, 0.3333, 0.1722], ["N", 0.0, 0.5, 0.1864], ["N", 0.1667, 0.8333, 0.1864], ["N", 0.0, 0.0, 0.1864], ["N", 0.1667, 0.3333, 0.1864], ["N", 0.3333, 0.6667, 0.1864], ["N", 0.3333, 0.1667, 0.1864], ["N", 0.5, 0.5, 0.1864], ["N", 0.6667, 0.8333, 0.1864], ["N", 0.5, 0.0, 0.1864], ["N", 0.6667, 0.3333, 0.1864], ["N", 0.8333, 0.6667, 0.1864], ["N", 0.8333, 0.1667, 0.1864], ["Ga", 0.0, 0.5, 0.2296], ["Ga", 0.1667, 0.8333, 0.2296], ["Ga", 0.0, 0.0, 0.2296], ["Ga", 0.1667, 0.3333, 0.2296], ["Ga", 0.3333, 0.6667, 0.2296], ["Ga", 0.3333, 0.1667, 0.2296], ["Ga", 0.5, 0.5, 0.2296], ["Ga", 0.6667, 0.8333, 0.2296], ["Ga", 0.5, 0.0, 0.2296], ["Ga", 0.6667, 0.3333, 0.2296], ["Ga", 0.8333, 0.6667, 0.2296], ["Ga", 0.8333, 0.1667, 0.2296], ["N", 0.1667, 0.6667, 0.2438], ["N", 0.3333, 1.0, 0.2438], ["N", 0.1667, 0.1667, 0.2438], ["N", 0.3333, 0.5, 0.2438], ["N", 0.5, 0.8333, 0.2438], ["N", 0.5, 0.3333, 0.2438], ["N", 0.6667, 0.6667, 0.2438], ["N", 0.8333, 1.0, 0.2438], ["N", 0.6667, 0.1667, 0.2438], ["N", 0.8333, 0.5, 0.2438], ["N", 0.0, 0.8333, 0.2438], ["N", 1.0, 0.3333, 0.2438], ["H", 0.3333, 1.0, 0.2663], ["H", 0.1667, 0.1667, 0.2663], ["H", 0.3333, 0.5, 0.2663], ["H", 0.5, 0.8333, 0.2663], ["H", 0.6667, 0.6667, 0.2663], ["H", 0.6667, 0.1667, 0.2663], ["H", 0.8333, 0.5, 0.2663], ["H", 0.0, 0.8333, 0.2663], ["H", 1.0, 0.3333, 0.2663], ["O", 0.0715, 0.1009, 0.7819], ["O", 0.6752, 0.9069, 0.8536], ["O", 0.7145, 0.8938, 0.7469], ["Be", 0.4464, 0.6787, 0.7339], ["O", 0.0137, 0.792, 0.702], ["Be", 0.9418, 0.2968, 0.6685], ["O", 0.038, 0.6797, 0.8101], ["Be", 0.6067, 0.7862, 0.7708], ["O", 0.1172, 0.8287, 0.9617], ["Be", 0.581, 0.4809, 0.912], ["Be", 0.6441, 0.7209, 0.6834], ["O", 0.801, 0.9911, 0.7983], ["O", 0.8223, 0.7032, 0.9629], ["Be", 0.9557, 0.3226, 0.7832], ["O", 0.5301, 0.565, 0.6638], ["Be", 0.4699, 0.4891, 0.7648], ["O", 0.8346, 0.3096, 0.8025], ["O", 0.0781, 0.286, 0.6584], ["O", 0.3699, 0.2905, 0.6563], ["O", 0.7544, 0.7222, 0.7058], ["O", 0.2522, 0.5996, 0.7928], ["Be", 0.0452, 0.1878, 0.7574], ["O", 0.1746, 0.8446, 0.6597], ["O", 0.2797, 0.2164, 0.8232], ["O", 0.1112, 0.3331, 0.8086], ["O", 0.7483, 0.5155, 0.7989], ["O", 0.9453, 0.8692, 0.8185], ["O", 0.2092, 0.5784, 0.9101], ["O", 0.9113, 0.3005, 0.7039], ["Be", 0.3804, 0.8048, 0.8571], ["Be", 0.3456, 0.2294, 0.9026], ["O", 0.1142, 0.9187, 0.8662], ["Be", 0.5129, 0.9254, 0.7729], ["Be", 0.504, 0.3036, 0.7347], ["O", 0.5367, 0.8249, 0.7984], ["Be", 0.4018, 0.3635, 0.8311], ["Be", 0.0184, 0.8321, 0.6667], ["O", 0.5623, 0.2272, 0.7938], ["O", 0.9642, 0.8082, 0.9157], ["La", 0.3839, 0.0715, 0.8285], ["Be", 0.1831, 0.1363, 0.9464], ["O", 0.5304, 0.6427, 0.7579], ["O", 0.2541, 0.9099, 0.9121], ["Be", 0.6787, 0.9585, 0.8201], ["O", 0.6714, 0.4218, 0.9009], ["O", 0.4005, 0.9637, 0.7817], ["Be", 0.3748, 0.7357, 0.8057], ["O", 0.5292, 0.3571, 0.702], ["O", 0.2729, 0.5922, 0.7294], ["Be", 0.8168, 0.7747, 0.902], ["O", 0.4847, 0.9539, 0.9605], ["O", 0.6442, 0.0772, 0.7693], ["O", 0.4195, 0.3823, 0.9136], ["Be", 0.8025, 0.944, 0.8742], ["Be", 0.1456, 0.0232, 0.7689], ["O", 0.91, 0.1927, 0.76], ["Be", 0.6559, 0.657, 0.9522], ["Be", 0.16, 0.2207, 0.807], ["La", 0.8868, 0.5462, 0.9306], ["Be", 0.3391, 0.9527, 0.6758], ["Be", 0.2438, 0.9458, 0.9443], ["Be", 0.4166, 0.5945, 0.6825], ["O", 0.3462, 0.4429, 0.7021], ["La", 0.8596, 0.5545, 0.8461], ["O", 0.4841, 0.9871, 0.6598], ["Be", 0.2647, 0.4247, 0.7331], ["O", 0.9373, 0.4296, 0.6572], ["O", 0.291, 0.8713, 0.7082], ["O", 0.7787, 0.9039, 0.9076], ["O", 0.1755, 0.9394, 0.792], ["Be", 0.3795, 0.4042, 0.9452], ["O", 0.9385, 0.3867, 0.9008], ["Be", 0.0941, 0.8151, 0.8949], ["Be", 0.6166, 0.3856, 0.788], ["O", 0.1821, 0.1399, 0.9087], ["Be", 0.6374, 0.8087, 0.9236], ["Be", 0.4507, 0.4216, 0.6828], ["O", 0.7159, 0.848, 0.6605], ["O", 0.9166, 0.8173, 0.7527], ["O", 0.3097, 0.4124, 0.7659], ["Be", 0.0442, 0.3668, 0.8372], ["Be", 0.8302, 0.2799, 0.8781], ["Be", 0.6255, 0.0221, 0.8649], ["Be", 0.361, 0.6762, 0.9001], ["O", 0.529, 0.3936, 0.8507], ["O", 0.2271, 0.3025, 0.9584], ["O", 0.9639, 0.0235, 0.8694], ["Be", 0.956, 0.8823, 0.8534], ["O", 0.0254, 0.0128, 0.9581], ["Be", 0.7889, 0.2406, 0.8345], ["Be", 0.7732, 0.0453, 0.7668], ["Be", 0.37, 0.0021, 0.8912], ["O", 0.0013, 0.9653, 0.6584], ["O", 0.0868, 0.6047, 0.6978], ["Be", 0.1378, 0.7627, 0.6933], ["Be", 0.9808, 0.8463, 0.9494], ["O", 0.0465, 0.5135, 0.9595], ["Be", 0.033, 0.8783, 0.7294], ["Be", 0.5077, 0.1143, 0.7664], ["Be", 0.4634, 0.8028, 0.9501], ["O", 0.0314, 0.6518, 0.8873], ["La", 0.9001, 0.5857, 0.7613], ["O", 0.5153, 0.5104, 0.962], ["O", 0.8152, 0.157, 0.9561], ["Be", 0.9386, 0.4799, 0.6896], ["La", 0.613, 0.1599, 0.9329], ["Be", 0.0969, 0.0323, 0.8836], ["O", 0.629, 0.7897, 0.9599], ["O", 0.4343, 0.1665, 0.8881], ["Be", 0.1913, 0.5848, 0.9439], ["La", 0.567, 0.6434, 0.8531], ["O", 0.3427, 0.0919, 0.6863], ["Be", 0.9264, 0.9731, 0.7997], ["Be", 0.848, 0.6634, 0.6926], ["La", 0.1549, 0.1756, 0.6896], ["O", 0.7232, 0.1228, 0.8918], ["O", 0.3026, 0.7884, 0.8279], ["O", 0.9148, 0.2511, 0.8525], ["O", 0.1165, 0.2866, 0.7312], ["O", 0.404, 0.4944, 0.8186], ["O", 0.8151, 0.5044, 0.7028], ["O", 0.6984, 0.354, 0.9601], ["Be", 0.9862, 0.3201, 0.7339], ["O", 0.1719, 0.0162, 0.7355], ["Be", 0.8219, 0.1242, 0.7003], ["O", 0.3042, 0.6189, 0.666], ["Be", 0.463, 0.2358, 0.6748], ["O", 0.6581, 0.6474, 0.9157], ["Be", 0.2151, 0.5922, 0.6947], ["O", 0.3929, 0.6805, 0.8667], ["O", 0.3267, 0.6703, 0.9622], ["Be", 0.3082, 0.7865, 0.7333], ["O", 0.4898, 0.7851, 0.917], ["Be", 0.6769, 0.396, 0.6884], ["Be", 0.8617, 0.9466, 0.6743], ["O", 0.8157, 0.7448, 0.8667], ["O", 0.1833, 0.7372, 0.7569], ["La", 0.9475, 0.1669, 0.9175], ["O", 0.4522, 0.9558, 0.8701], ["O", 0.5518, 0.4103, 0.7599], ["O", 0.0238, 0.449, 0.7587], ["O", 0.4483, 0.1475, 0.7393], ["Be", 0.6806, 0.1813, 0.7966], ["Be", 0.6335, 0.0545, 0.6732], ["O", 0.6606, 0.0322, 0.705], ["O", 0.7911, 0.1453, 0.6592], ["O", 0.4629, 0.833, 0.7436], ["O", 0.6492, 0.0866, 0.8282], ["Be", 0.5972, 0.8892, 0.7201], ["Be", 0.3223, 0.0374, 0.7195], ["Be", 0.2453, 0.8637, 0.7775], ["Be", 0.156, 0.6406, 0.823], ["Be", 0.7902, 0.8111, 0.7343], ["Be", 0.0507, 0.8264, 0.8096], ["O", 0.3086, 0.1058, 0.9572], ["O", 0.524, 0.73, 0.7026], ["O", 0.7253, 0.3143, 0.8573], ["O", 0.089, 0.5189, 0.8471], ["Be", 0.0794, 0.5342, 0.8863], ["O", 0.8818, 0.6881, 0.658], ["Be", 0.1783, 0.5857, 0.7606], ["O", 0.908, 0.0459, 0.7008], ["Be", 0.2754, 0.4655, 0.7966], ["Be", 0.5953, 0.3273, 0.8728], ["O", 0.6224, 0.3, 0.6608]]}, "structure_after_r2scan": {"lattice_angstrom": [[9.567, 5.524, 0.0], [-9.567, 5.524, 0.0], [0.0, 0.0, 45.24]], "sites_fractional": [["Ga", 0.9935, 0.4962, 0.6197], ["Ga", 0.1719, 0.8378, 0.6181], ["Ga", 0.0008, 0.9995, 0.618], ["Ga", 0.1547, 0.3325, 0.6209], ["Ga", 0.3289, 0.6618, 0.6248], ["Ga", 0.3406, 0.1884, 0.6187], ["Ga", 0.4999, 0.502, 0.6234], ["Ga", 0.6724, 0.8363, 0.6209], ["Ga", 0.4991, 0.0014, 0.6189], ["Ga", 0.6682, 0.3335, 0.6197], ["Ga", 0.8372, 0.6697, 0.6191], ["Ga", 0.8292, 0.1651, 0.6181], ["N", 0.1671, 0.6656, 0.6077], ["N", 0.3359, 0.0118, 0.6063], ["N", 0.1662, 0.1706, 0.6064], ["N", 0.3303, 0.4981, 0.6086], ["N", 0.4975, 0.8289, 0.6082], ["N", 0.5087, 0.3444, 0.6046], ["N", 0.6675, 0.6675, 0.6068], ["N", 0.8355, 0.0014, 0.605], ["N", 0.6636, 0.1665, 0.6047], ["N", 0.8314, 0.5011, 0.6054], ["N", 0.0046, 0.8357, 0.6043], ["N", 0.9942, 0.333, 0.604], ["Ga", 0.1672, 0.6656, 0.5635], ["Ga", 0.3341, 0.0024, 0.5628], ["Ga", 0.1667, 0.1676, 0.5628], ["Ga", 0.3335, 0.5, 0.5643], ["Ga", 0.4993, 0.8315, 0.5639], ["Ga", 0.5021, 0.3359, 0.5623], ["Ga", 0.6663, 0.6661, 0.5635], ["Ga", 0.8332, 1.0, 0.5623], ["Ga", 0.6664, 0.1672, 0.5622], ["Ga", 0.8328, 0.4999, 0.5627], ["Ga", 0.0002, 0.8333, 0.562], ["Ga", 0.9995, 0.3333, 0.5621], ["N", 0.0, 0.5, 0.5486], ["N", 0.1667, 0.8333, 0.5486], ["N", 0.0, 0.0, 0.5486], ["N", 0.1667, 0.3333, 0.5486], ["N", 0.3333, 0.6667, 0.5486], ["N", 0.3333, 0.1667, 0.5486], ["N", 0.5, 0.5, 0.5486], ["N", 0.6667, 0.8333, 0.5486], ["N", 0.5, 0.0, 0.5486], ["N", 0.6667, 0.3333, 0.5486], ["N", 0.8333, 0.6667, 0.5486], ["N", 0.8333, 0.1667, 0.5486], ["Ga", 0.0, 0.5, 0.5054], ["Ga", 0.1667, 0.8333, 0.5054], ["Ga", 0.0, 0.0, 0.5054], ["Ga", 0.1667, 0.3333, 0.5054], ["Ga", 0.3333, 0.6667, 0.5054], ["Ga", 0.3333, 0.1667, 0.5054], ["Ga", 0.5, 0.5, 0.5054], ["Ga", 0.6667, 0.8333, 0.5054], ["Ga", 0.5, 0.0, 0.5054], ["Ga", 0.6667, 0.3333, 0.5054], ["Ga", 0.8333, 0.6667, 0.5054], ["Ga", 0.8333, 0.1667, 0.5054], ["N", 0.1667, 0.6667, 0.4912], ["N", 0.3333, 1.0, 0.4912], ["N", 0.1667, 0.1667, 0.4912], ["N", 0.3333, 0.5, 0.4912], ["N", 0.5, 0.8333, 0.4912], ["N", 0.5, 0.3333, 0.4912], ["N", 0.6667, 0.6667, 0.4912], ["N", 0.8333, 1.0, 0.4912], ["N", 0.6667, 0.1667, 0.4912], ["N", 0.8333, 0.5, 0.4912], ["N", 0.0, 0.8333, 0.4912], ["N", 1.0, 0.3333, 0.4912], ["Ga", 0.1667, 0.6667, 0.448], ["Ga", 0.3333, 1.0, 0.448], ["Ga", 0.1667, 0.1667, 0.448], ["Ga", 0.3333, 0.5, 0.448], ["Ga", 0.5, 0.8333, 0.448], ["Ga", 0.5, 0.3333, 0.448], ["Ga", 0.6667, 0.6667, 0.448], ["Ga", 0.8333, 1.0, 0.448], ["Ga", 0.6667, 0.1667, 0.448], ["Ga", 0.8333, 0.5, 0.448], ["Ga", 0.0, 0.8333, 0.448], ["Ga", 1.0, 0.3333, 0.448], ["N", 0.0, 0.5, 0.4338], ["N", 0.1667, 0.8333, 0.4338], ["N", 0.0, 0.0, 0.4338], ["N", 0.1667, 0.3333, 0.4338], ["N", 0.3333, 0.6667, 0.4338], ["N", 0.3333, 0.1667, 0.4338], ["N", 0.5, 0.5, 0.4338], ["N", 0.6667, 0.8333, 0.4338], ["N", 0.5, 0.0, 0.4338], ["N", 0.6667, 0.3333, 0.4338], ["N", 0.8333, 0.6667, 0.4338], ["N", 0.8333, 0.1667, 0.4338], ["Ga", 0.0, 0.5, 0.3906], ["Ga", 0.1667, 0.8333, 0.3906], ["Ga", 0.0, 0.0, 0.3906], ["Ga", 0.1667, 0.3333, 0.3906], ["Ga", 0.3333, 0.6667, 0.3906], ["Ga", 0.3333, 0.1667, 0.3906], ["Ga", 0.5, 0.5, 0.3906], ["Ga", 0.6667, 0.8333, 0.3906], ["Ga", 0.5, 0.0, 0.3906], ["Ga", 0.6667, 0.3333, 0.3906], ["Ga", 0.8333, 0.6667, 0.3906], ["Ga", 0.8333, 0.1667, 0.3906], ["N", 0.1667, 0.6667, 0.3764], ["N", 0.3333, 1.0, 0.3764], ["N", 0.1667, 0.1667, 0.3764], ["N", 0.3333, 0.5, 0.3764], ["N", 0.5, 0.8333, 0.3764], ["N", 0.5, 0.3333, 0.3764], ["N", 0.6667, 0.6667, 0.3764], ["N", 0.8333, 1.0, 0.3764], ["N", 0.6667, 0.1667, 0.3764], ["N", 0.8333, 0.5, 0.3764], ["N", 0.0, 0.8333, 0.3764], ["N", 1.0, 0.3333, 0.3764], ["H", 0.3333, 1.0, 0.3539], ["H", 0.1667, 0.1667, 0.3539], ["H", 0.3333, 0.5, 0.3539], ["H", 0.5, 0.8333, 0.3539], ["H", 0.6667, 0.6667, 0.3539], ["H", 0.6667, 0.1667, 0.3539], ["H", 0.8333, 0.5, 0.3539], ["H", 0.0, 0.8333, 0.3539], ["H", 1.0, 0.3333, 0.3539], ["Ga", 0.0078, 0.5003, 0.9994], ["Ga", 0.1585, 0.8292, 0.0009], ["Ga", 0.0013, 0.0026, 0.9997], ["Ga", 0.1744, 0.3291, 0.9983], ["Ga", 0.331, 0.665, 0.0025], ["Ga", 0.3316, 0.1567, 0.9986], ["Ga", 0.5001, 0.4983, 0.0023], ["Ga", 0.6646, 0.8306, 0.0005], ["Ga", 0.4966, 0.9914, 0.0011], ["Ga", 0.6712, 0.3371, 0.9997], ["Ga", 0.8326, 0.671, 0.0026], ["Ga", 0.8307, 0.165, 0.9971], ["N", 0.1658, 0.6678, 0.0154], ["N", 0.3309, 0.9939, 0.0143], ["N", 0.17, 0.1642, 0.0142], ["N", 0.3314, 0.4967, 0.0145], ["N", 0.5004, 0.8295, 0.0158], ["N", 0.4978, 0.3272, 0.0132], ["N", 0.664, 0.6651, 0.016], ["N", 0.8323, 0.9998, 0.0128], ["N", 0.6653, 0.1649, 0.0132], ["N", 0.8396, 0.5035, 0.0137], ["N", 0.9979, 0.8369, 0.0158], ["N", 0.0034, 0.3287, 0.012], ["Ga", 0.1661, 0.6671, 0.0579], ["Ga", 0.3329, 0.9994, 0.0573], ["Ga", 0.1673, 0.1665, 0.0571], ["Ga", 0.3324, 0.499, 0.0576], ["Ga", 0.5004, 0.8331, 0.0581], ["Ga", 0.4993, 0.3315, 0.0569], ["Ga", 0.6663, 0.667, 0.0583], ["Ga", 0.8334, 0.0003, 0.0566], ["Ga", 0.6669, 0.1664, 0.0567], ["Ga", 0.8347, 0.5006, 0.0571], ["Ga", 0.0, 0.8344, 0.058], ["Ga", 0.0006, 0.3322, 0.0562], ["N", 0.0, 0.5, 0.0716], ["N", 0.1667, 0.8333, 0.0716], ["N", 0.0, 0.0, 0.0716], ["N", 0.1667, 0.3333, 0.0716], ["N", 0.3333, 0.6667, 0.0716], ["N", 0.3333, 0.1667, 0.0716], ["N", 0.5, 0.5, 0.0716], ["N", 0.6667, 0.8333, 0.0716], ["N", 0.5, 0.0, 0.0716], ["N", 0.6667, 0.3333, 0.0716], ["N", 0.8333, 0.6667, 0.0716], ["N", 0.8333, 0.1667, 0.0716], ["Ga", 0.0, 0.5, 0.1148], ["Ga", 0.1667, 0.8333, 0.1148], ["Ga", 0.0, 0.0, 0.1148], ["Ga", 0.1667, 0.3333, 0.1148], ["Ga", 0.3333, 0.6667, 0.1148], ["Ga", 0.3333, 0.1667, 0.1148], ["Ga", 0.5, 0.5, 0.1148], ["Ga", 0.6667, 0.8333, 0.1148], ["Ga", 0.5, 0.0, 0.1148], ["Ga", 0.6667, 0.3333, 0.1148], ["Ga", 0.8333, 0.6667, 0.1148], ["Ga", 0.8333, 0.1667, 0.1148], ["N", 0.1667, 0.6667, 0.129], ["N", 0.3333, 1.0, 0.129], ["N", 0.1667, 0.1667, 0.129], ["N", 0.3333, 0.5, 0.129], ["N", 0.5, 0.8333, 0.129], ["N", 0.5, 0.3333, 0.129], ["N", 0.6667, 0.6667, 0.129], ["N", 0.8333, 1.0, 0.129], ["N", 0.6667, 0.1667, 0.129], ["N", 0.8333, 0.5, 0.129], ["N", 0.0, 0.8333, 0.129], ["N", 1.0, 0.3333, 0.129], ["Ga", 0.1667, 0.6667, 0.1722], ["Ga", 0.3333, 1.0, 0.1722], ["Ga", 0.1667, 0.1667, 0.1722], ["Ga", 0.3333, 0.5, 0.1722], ["Ga", 0.5, 0.8333, 0.1722], ["Ga", 0.5, 0.3333, 0.1722], ["Ga", 0.6667, 0.6667, 0.1722], ["Ga", 0.8333, 1.0, 0.1722], ["Ga", 0.6667, 0.1667, 0.1722], ["Ga", 0.8333, 0.5, 0.1722], ["Ga", 0.0, 0.8333, 0.1722], ["Ga", 1.0, 0.3333, 0.1722], ["N", 0.0, 0.5, 0.1864], ["N", 0.1667, 0.8333, 0.1864], ["N", 0.0, 0.0, 0.1864], ["N", 0.1667, 0.3333, 0.1864], ["N", 0.3333, 0.6667, 0.1864], ["N", 0.3333, 0.1667, 0.1864], ["N", 0.5, 0.5, 0.1864], ["N", 0.6667, 0.8333, 0.1864], ["N", 0.5, 0.0, 0.1864], ["N", 0.6667, 0.3333, 0.1864], ["N", 0.8333, 0.6667, 0.1864], ["N", 0.8333, 0.1667, 0.1864], ["Ga", 0.0, 0.5, 0.2296], ["Ga", 0.1667, 0.8333, 0.2296], ["Ga", 0.0, 0.0, 0.2296], ["Ga", 0.1667, 0.3333, 0.2296], ["Ga", 0.3333, 0.6667, 0.2296], ["Ga", 0.3333, 0.1667, 0.2296], ["Ga", 0.5, 0.5, 0.2296], ["Ga", 0.6667, 0.8333, 0.2296], ["Ga", 0.5, 0.0, 0.2296], ["Ga", 0.6667, 0.3333, 0.2296], ["Ga", 0.8333, 0.6667, 0.2296], ["Ga", 0.8333, 0.1667, 0.2296], ["N", 0.1667, 0.6667, 0.2438], ["N", 0.3333, 1.0, 0.2438], ["N", 0.1667, 0.1667, 0.2438], ["N", 0.3333, 0.5, 0.2438], ["N", 0.5, 0.8333, 0.2438], ["N", 0.5, 0.3333, 0.2438], ["N", 0.6667, 0.6667, 0.2438], ["N", 0.8333, 1.0, 0.2438], ["N", 0.6667, 0.1667, 0.2438], ["N", 0.8333, 0.5, 0.2438], ["N", 0.0, 0.8333, 0.2438], ["N", 1.0, 0.3333, 0.2438], ["H", 0.3333, 1.0, 0.2663], ["H", 0.1667, 0.1667, 0.2663], ["H", 0.3333, 0.5, 0.2663], ["H", 0.5, 0.8333, 0.2663], ["H", 0.6667, 0.6667, 0.2663], ["H", 0.6667, 0.1667, 0.2663], ["H", 0.8333, 0.5, 0.2663], ["H", 0.0, 0.8333, 0.2663], ["H", 1.0, 0.3333, 0.2663], ["O", 0.0736, 0.1138, 0.7829], ["O", 0.6727, 0.9196, 0.854], ["O", 0.7208, 0.9122, 0.7479], ["Be", 0.4483, 0.6898, 0.7349], ["O", 0.027, 0.808, 0.7015], ["Be", 0.9397, 0.3005, 0.6699], ["O", 0.0405, 0.6932, 0.8101], ["Be", 0.6169, 0.801, 0.7714], ["O", 0.1162, 0.8326, 0.9612], ["Be", 0.5784, 0.4913, 0.9128], ["Be", 0.6492, 0.7342, 0.684], ["O", 0.8034, 0.0059, 0.7996], ["O", 0.821, 0.7084, 0.9629], ["Be", 0.9614, 0.3385, 0.7837], ["O", 0.5384, 0.5793, 0.6648], ["Be", 0.475, 0.5036, 0.7647], ["O", 0.839, 0.3214, 0.8031], ["O", 0.0812, 0.2936, 0.6588], ["O", 0.381, 0.3102, 0.6554], ["O", 0.777, 0.7577, 0.7045], ["O", 0.2551, 0.6138, 0.7924], ["Be", 0.0513, 0.2024, 0.7589], ["O", 0.186, 0.8611, 0.6592], ["O", 0.2839, 0.2342, 0.8239], ["O", 0.1127, 0.3473, 0.8082], ["O", 0.7579, 0.532, 0.796], ["O", 0.9444, 0.8797, 0.8185], ["O", 0.2076, 0.5925, 0.91], ["O", 0.9128, 0.2872, 0.7047], ["Be", 0.3772, 0.8225, 0.8564], ["Be", 0.3423, 0.2431, 0.9016], ["O", 0.1118, 0.9294, 0.8657], ["Be", 0.5173, 0.9403, 0.7731], ["Be", 0.516, 0.3217, 0.7336], ["O", 0.5398, 0.8408, 0.7982], ["Be", 0.4075, 0.3813, 0.8314], ["Be", 0.0308, 0.8459, 0.6659], ["O", 0.5687, 0.2443, 0.793], ["O", 0.9626, 0.8175, 0.9155], ["La", 0.3863, 0.0903, 0.8273], ["Be", 0.1817, 0.1428, 0.9463], ["O", 0.5343, 0.6575, 0.7589], ["O", 0.2525, 0.9217, 0.9114], ["Be", 0.6784, 0.9714, 0.8206], ["O", 0.6699, 0.4345, 0.9012], ["O", 0.4036, 0.9809, 0.7801], ["Be", 0.378, 0.7485, 0.8056], ["O", 0.5422, 0.3754, 0.701], ["O", 0.2757, 0.5961, 0.7296], ["Be", 0.8166, 0.7858, 0.9018], ["O", 0.4844, 0.9569, 0.9608], ["O", 0.6491, 0.0924, 0.7697], ["O", 0.415, 0.3961, 0.9128], ["Be", 0.7999, 0.9598, 0.8747], ["Be", 0.1146, 0.0094, 0.7668], ["O", 0.9155, 0.2067, 0.7608], ["Be", 0.6556, 0.664, 0.9526], ["Be", 0.1649, 0.2358, 0.8068], ["La", 0.8867, 0.5542, 0.9304], ["Be", 0.3528, 0.9726, 0.6753], ["Be", 0.2413, 0.9519, 0.9439], ["Be", 0.4235, 0.6057, 0.6834], ["O", 0.3522, 0.4502, 0.7029], ["La", 0.8563, 0.5651, 0.8452], ["O", 0.4941, 0.9998, 0.6596], ["Be", 0.2694, 0.436, 0.7341], ["O", 0.9441, 0.4394, 0.658], ["O", 0.3036, 0.8933, 0.7077], ["O", 0.7773, 0.9132, 0.9077], ["O", 0.1733, 0.9495, 0.7913], ["Be", 0.3759, 0.4136, 0.9449], ["O", 0.9404, 0.3973, 0.9012], ["Be", 0.0913, 0.8247, 0.8942], ["Be", 0.6241, 0.4016, 0.7864], ["O", 0.1794, 0.1509, 0.9083], ["Be", 0.6371, 0.8136, 0.9237], ["Be", 0.4597, 0.4366, 0.6834], ["O", 0.7188, 0.858, 0.6604], ["O", 0.9531, 0.8736, 0.7516], ["O", 0.3154, 0.4254, 0.7671], ["Be", 0.0462, 0.3797, 0.8371], ["Be", 0.8321, 0.292, 0.8785], ["Be", 0.6239, 0.0355, 0.8647], ["Be", 0.358, 0.6925, 0.9], ["O", 0.5378, 0.4097, 0.8496], ["O", 0.2239, 0.3087, 0.9581], ["O", 0.9606, 0.0333, 0.8691], ["Be", 0.9519, 0.8919, 0.8534], ["O", 0.0253, 0.0183, 0.9581], ["Be", 0.7931, 0.2529, 0.835], ["Be", 0.7776, 0.0615, 0.7682], ["Be", 0.3658, 0.0179, 0.8902], ["O", 0.0059, 0.9749, 0.6593], ["O", 0.1, 0.6257, 0.6967], ["Be", 0.1543, 0.7841, 0.6928], ["Be", 0.9799, 0.853, 0.9492], ["O", 0.046, 0.5188, 0.9596], ["Be", 0.0573, 0.9068, 0.7266], ["Be", 0.5156, 0.1311, 0.7658], ["Be", 0.4651, 0.8064, 0.9506], ["O", 0.0286, 0.6618, 0.8866], ["La", 0.9121, 0.6119, 0.7596], ["O", 0.5149, 0.5148, 0.9616], ["O", 0.817, 0.1615, 0.9562], ["Be", 0.9528, 0.523, 0.6855], ["La", 0.6102, 0.1599, 0.9329], ["Be", 0.0949, 0.0438, 0.883], ["O", 0.6271, 0.7947, 0.9602], ["O", 0.4302, 0.1812, 0.8869], ["Be", 0.1909, 0.5925, 0.9439], ["La", 0.5623, 0.6563, 0.8559], ["O", 0.3539, 0.1115, 0.6849], ["Be", 0.9302, 0.9906, 0.8011], ["Be", 0.8588, 0.6853, 0.6922], ["La", 0.1651, 0.1935, 0.6901], ["O", 0.7245, 0.1332, 0.8917], ["O", 0.3037, 0.8053, 0.8266], ["O", 0.9185, 0.2639, 0.8531], ["O", 0.1225, 0.2972, 0.7321], ["O", 0.4044, 0.5116, 0.8203], ["O", 0.8258, 0.5261, 0.7018], ["O", 0.6958, 0.3544, 0.9597], ["Be", 0.9895, 0.329, 0.7344], ["O", 0.1911, 0.0425, 0.7341], ["Be", 0.828, 0.1216, 0.7039], ["O", 0.3108, 0.6266, 0.6665], ["Be", 0.475, 0.2548, 0.6737], ["O", 0.6562, 0.6585, 0.916], ["Be", 0.2228, 0.6029, 0.6953], ["O", 0.387, 0.6983, 0.8666], ["O", 0.3276, 0.6729, 0.9622], ["Be", 0.3196, 0.8181, 0.7342], ["O", 0.4904, 0.7932, 0.917], ["Be", 0.6885, 0.413, 0.6874], ["Be", 0.8621, 0.9346, 0.6768], ["O", 0.8136, 0.7537, 0.8666], ["O", 0.1901, 0.7538, 0.7562], ["La", 0.9528, 0.1816, 0.9177], ["O", 0.4508, 0.9727, 0.8696], ["O", 0.5564, 0.4255, 0.7589], ["O", 0.0256, 0.4637, 0.7581], ["O", 0.4683, 0.1677, 0.7373], ["Be", 0.6847, 0.1967, 0.7969], ["Be", 0.6445, 0.0638, 0.673], ["O", 0.6667, 0.0373, 0.7047], ["O", 0.7966, 0.1532, 0.6583], ["O", 0.4666, 0.8461, 0.7435], ["O", 0.6503, 0.1009, 0.8284], ["Be", 0.6008, 0.8984, 0.7211], ["Be", 0.3362, 0.0625, 0.7189], ["Be", 0.2479, 0.8777, 0.7781], ["Be", 0.1564, 0.6541, 0.8227], ["Be", 0.8316, 0.8847, 0.7296], ["Be", 0.0545, 0.8407, 0.8106], ["O", 0.3054, 0.1108, 0.957], ["O", 0.5293, 0.7391, 0.7036], ["O", 0.7279, 0.3265, 0.858], ["O", 0.0909, 0.5318, 0.8469], ["Be", 0.0797, 0.5478, 0.8857], ["O", 0.8948, 0.6995, 0.6577], ["Be", 0.1834, 0.5991, 0.76], ["O", 0.9045, 0.0286, 0.7058], ["Be", 0.2792, 0.4812, 0.7972], ["Be", 0.5969, 0.3409, 0.8728], ["O", 0.6325, 0.3155, 0.66]]}, "definitions": "The barrier for holes is the channel's valence edge less the insulator's, and that for electrons is the insulator's conduction edge less the channel's. By our own rule, the glass's valence edge passes over one filled level for every 20 anions, which in oxides usually puts it 0.2 to 0.7 eV under the highest, and with nitrogen can put it further. Its conduction edge passes over up to as many empty levels that are spread over fewer than ten atoms.", "run_times": ["r²SCAN and HSE06 on the channel's crystal (4 atoms): 11 s on 16 vCPUs (Intel Xeon).", "melt, quench and vibrations of the glass with PET-MAD, 6 runs (133 atoms): 3,466 to 3,728 s each on 4 vCPUs (AMD EPYC).", "r²SCAN relaxation of the glass in the DFT code, 6 runs (133 atoms): 137 to 280 s each on 16 vCPUs (Intel Xeon).", "levels of the glass in the DFT code, once with HSE06 and twice with dielectric-dependent PBE0, 6 runs (133 atoms): 236 to 399 s each on 16 vCPUs (Intel Xeon).", "melt and quench of the insulator on the channel with PET-MAD, 10 runs (333 atoms): 1,133 to 2,288 s each on 16 vCPUs (AMD EPYC, Intel Xeon).", "r²SCAN relaxation of the stack in the DFT code, 10 runs (423 atoms): 355 to 761 s each on 16 vCPUs (Intel Xeon)."]}